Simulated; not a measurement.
{"formula": "Ni3GaAl2", "space_group": "P4/mmm", "property": "electric field gradients and quadrupole couplings", "method": {"name": "r²SCAN", "program": "our DFT code", "known_error": "In our tests on 74 crystals, 83 quadrupole couplings of various elements lay typically 10% from the measured ones, and within 25% four times in five, though small ones can be far off."}, "notes": ["The gradients are for atoms at rest. Vzz is the tensor's principal value of largest size. A coupling is the size of eQVzz/h, for the isotope's tabulated quadrupole moment Q (Stone, IAEA, INDC(NDS)-0833, 2021). A site's number counts its element's sites in the structure's order."], "caution": "Some of these results are doubtful; see the notes after them.", "values": {"sites": {"Ni1": {"Vzz_1e21_V_per_m2": 0.05, "asymmetry": 0.0, "isotope": "61Ni", "quadrupole_coupling_size_MHz": 0.209, "highest_NQR_line_MHz": 0.104}, "Ni2": {"Vzz_1e21_V_per_m2": -0.25, "asymmetry": 0.0, "isotope": "61Ni", "quadrupole_coupling_size_MHz": 0.991, "highest_NQR_line_MHz": 0.496}, "Ga": {"Vzz_1e21_V_per_m2": -1.22, "asymmetry": 0.0, "isotope": "69Ga", "quadrupole_coupling_size_MHz": 5.05, "highest_NQR_line_MHz": 2.53}, "Al": {"Vzz_1e21_V_per_m2": 0.2, "asymmetry": 0.0, "Vzz_axis": "along c", "isotope": "27Al", "quadrupole_coupling_size_MHz": 0.725, "highest_NQR_line_MHz": 0.217}}}, "structure": {"cell": {"a": 2.873, "c": 8.568}, "sites": [["Ni", "1a", 0, 0, 0], ["Ni", "2g", 0, 0, 0.3327], ["Ga", "1d", 0.5, 0.5, 0.5], ["Al", "2h", 0.5, 0.5, 0.166]], "relaxed_in": "r²SCAN", "starting_structure": "a calculated one from the Alexandria database"}, "ground_state": {"method": "r²SCAN", "program": "our DFT code", "energy_above_hull_meV_per_atom": 10, "magnetic_order": "none"}, "notes_on_the_results": {"notes": ["By Löwdin's projections, Al's p orbital along the axis of Vzz holds 0.81 electrons, and the two across it 0.82 each on average. These counts move charge from anions to cations, so they compare only between sites with like neighbours, and to about 0.03 electron. In our tests an imbalance of under 0.2 electron followed the gradient poorly.", "The gradient at Ni1 and Ni2 is less sure than the known error says. In our repeats of gradients over 0.3 × 10²¹ V/m² that passed our other checks, our DFT code's and VASP's sizes differed by over a quarter at 17 of 48 sites of Ni and 12 of 44 of Ir, against 4% of all others.", "At Ni1, Ni2 and Ga, a coarser mesh of k-points may change the gradient by up to a quarter, or by 0.04 × 10²¹ V/m² where it is small."]}, "run_times": {"this_property": ["Our DFT code, r²SCAN single point with electric field gradients (6 atoms, 5,488 k-points): 9 s on 16 vCPUs (AMD EPYC).", "Our DFT code, r²SCAN single point with electric field gradients (6 atoms, 2,560 k-points): 19 s on 4 vCPUs (AMD EPYC).", "Our DFT code, r²SCAN single point (6 atoms, 1,152 k-points): 14 s on 4 vCPUs (AMD EPYC).", "Together these used 4.6 vCPU-minutes."]}}